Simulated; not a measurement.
{"formula": "AgAuIn2O4", "space_group": "P-6m2", "property": "point defect", "of": {"defect": "Au on Ag's site"}, "method": {"name": "r²SCAN supercell at one k-point, searched from several starting structures in PBEsol, corrected for its size, and set against HSE06's band edges", "program": "VASP 6.6.1, with our DFT code for the band edges and the permittivity, and pydefect 0.10.1 for the correction", "known_error": "This sort of defect wasn't checked systematically, but donors' levels deeper than 0.1 eV were 0.4 eV from measured ones on average, and anion vacancies' 0.6 eV; formation energies were 0.5 eV off for Schottky and Frenkel pairs, nearly all in halides, and a like calculation of neutral oxygen vacancies was 0.8 eV off; those tests had no host whose gap r²SCAN closes."}, "notes": ["Charges from +2 to −2 were calculated, in a supercell of 72 atoms whose images lie 9.9 Å apart. There, at one mean-value k-point, away from Γ, VASP relaxed twelve defect structures with PBEsol, and then, with r²SCAN, the best at each charge that the defect held. A relaxation stops, often at its first step in the second functional, once it is predicted to gain under 4 meV more in the first or 8 meV in the second, and that gain is counted. One that runs out of steps may have up to 50 meV left. The size correction (after Kumagai and Oba) uses a static permittivity of 7.4 to 8.8 by axis, from our DFT code's perturbation theory with r²SCAN. That functional gives this crystal next to no gap, so the permittivity is a rough one, from a coarse k-mesh that avoids the points of high symmetry, and with the response to a field in HSE06.", "An electron that might trap itself beside it wasn't sought. Only the nearest neighbours are listed, so longer bonds may be left out.", "The remaining notes are on the crystal's structure and ground state.", "r²SCAN puts Cu's and Ag's filled d levels too high, so such a compound's gap is typically 0.8 to 1.5 eV too narrow, and can close."], "caution": "Some of these results are doubtful; see the notes after them.", "values": {"stable_charges": null, "transition_levels": null, "formation_energy_with_fermi_level_at_valence_band_top_eV": null, "formation_energy_with_fermi_level_in_mid_gap_eV": null}, "structure": {"cell": {"a": 3.301, "c": 12.506}, "sites": [["Ag", "1a", 0, 0, 0], ["Au", "1d", "1/3", "2/3", 0.5], ["In", "2i", "2/3", "1/3", 0.2519], ["O", "2g", 0, 0, 0.1667], ["O", "2h", "1/3", "2/3", 0.336]], "relaxed_in": "r²SCAN", "starting_structure": "a calculated one from the Open Quantum Materials Database"}, "ground_state": {"method": "r²SCAN", "program": "our DFT code", "energy_above_hull_meV_per_atom": 19, "magnetic_order": "none"}, "notes_on_the_results": {"notes": ["The band edges are HSE06's, by our DFT code, 0.7 eV apart. Aligned by the mean electrostatic potential, HSE06's valence-band top lies 0.47 eV below r²SCAN's, and its conduction-band bottom 0.23 eV above r²SCAN's, whose gap is 0.03 eV with the supercell's settings. Since its bands meet or nearly do, r²SCAN's edges needn't be the same states as HSE06's, so whatever rests on them is rough. Spin–orbit coupling is left out, and may narrow that gap by up to a few tenths of an eV. Unless it is said below, a deep level stays put while those edges move, so its depth changes by that edge's shift.", "The defect's levels aren't settled, since not every starting structure settled in the search for a distortion that traps a hole there.", "What follows is what came out all the same, and none of it is settled. The states that are counted give no level in the gap.", "At a charge of 0, it has 2 O at 2.05 Å, where Ag had 2 O at 2.08 Å.", "Formation energy, not settled: −0.03 eV with the Fermi level in mid-gap (−0.03 eV at the valence-band top and −0.03 eV at the conduction-band bottom), with chemical potentials, counted from the elements at 0 K, of −0.02 eV for Au and −0.17 eV for Ag, in equilibrium with solid AgAu₃ from the Materials Project, solid In₂O₃ from the Materials Project, solid AgAuO₂ from the Materials Project and solid AgInO₂ from the Materials Project. By these energies the crystal can't form from O₂ at 1000 K and 1 bar (−1.10 eV for O), so, of the growths that its competing phases allow, the one that needs the least of that gas is taken, whether or not it is the best. Where the energy is below zero, the defect would form until it had moved the Fermi level. These energies put the crystal 19 meV per atom above its competing phases of other formulas, which is within the functional's error, so it is taken as level with them, which narrows the chemical potentials' range or fixes them.", "Where Au has a partly filled d or f shell, its levels are less sure, since r²SCAN misplaces such a shell. Not every starting structure settled in the search for a distortion that traps a hole at a charge of 0, so a lower state at a charge of +1 may have been missed.", "The remaining notes are on the crystal's structure and ground state.", "Spin–orbit coupling takes the ground state's density of states at the Fermi level from 0.02 to 0.11 per eV per atom."]}, "run_times": {"this_property": ["Our DFT code, r²SCAN single point (8 atoms, 98 k-points): 6 s on 4 vCPUs (AMD EPYC).", "Our DFT code, HSE06 single point with band energies (8 atoms, 192 k-points, bands at 4 k-points): 58 s on 16 vCPUs (AMD EPYC).", "Our DFT code, HSE06 single point (8 atoms, 192 k-points): 23 s on 16 vCPUs (AMD EPYC).", "Our DFT code, r²SCAN single point with band energies (8 atoms, 243 k-points, bands at 4 k-points): 11 s on 4 vCPUs (AMD EPYC).", "Our DFT code, r²SCAN DFPT permittivity and Born charges with their ground state (8 atoms, 98 k-points): 4.7 min on 4 vCPUs (AMD EPYC).", "Our DFT code, HSE06 DFPT permittivity and Born charges with their ground state (8 atoms, 98 k-points): 16 min on 16 vCPUs (AMD EPYC).", "Our DFT code, r²SCAN DFPT Γ-point phonons with their ground state (8 atoms, 98 k-points): 22 min on 4 vCPUs (AMD EPYC).", "pydefect, finite-size charge corrections, 10 runs: 2 to 3 s each on 4 vCPUs, summing to 29 s.", "Its runs, timed or not, include those on the perfect crystal, and any on an element, but not those behind its hull of competing phases."]}}